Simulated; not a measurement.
{"material": "amorphous Zn₀.₇Sc₀.₃O₀.₇N₀.₃ on 4H-SiC", "family": "amorphous insulators on GaN and silicon carbide", "design": {"channel": "4H-SiC", "host": "Zn", "guest": "Sc", "share": 0.3, "nitrogen": 0.3}, "what": "one cell of amorphous Zn₀.₇Sc₀.₃O₀.₇N₀.₃", "formula": "Sc20Zn47N20O47", "method": "Quenched from the melt with the learned potential PET-MAD, which also gave the vibrations, and relaxed with its cell in r²SCAN (our DFT code). The gap with vibrations is from one snapshot, so its difference from the gap at rest is noisy. A gap is at Γ. It passes over one filled level for every 20 anions, and up to as many empty ones that are spread over fewer than ten atoms. The optical permittivity is from r²SCAN in VASP.", "check_against_measurements": {"summary": "Barriers for holes were compared with 18 photoemission values from three groups, mostly of simple oxides on GaN. A change of insulator within one group's values was 0.63 eV off, against 1.03 eV for predicting no change, but among the metal oxides alone it was hardly better than predicting no change. Barriers for electrons failed the same check (1.6 eV off, no better than no change), and oxynitrides, the interface's own dipole and the other properties are unchecked.", "properties": {"barrier for holes": {"bar": "missed, with an error in a change of 0.63 eV, where 0.5 was allowed and predicting no change gives 1.03", "least_change_taken_as_resolved": "0.65 eV"}}, "failed": {"barrier for electrons": "an error in a change of 1.63 eV, against a bar of 0.50 and 1.60 for predicting no change"}}, "known_limit": "Against 12 measured cases on GaN and SiC, ten of this method's conduction edges were within about 0.8 eV, as often high as low. MgO's was about 3 eV too low, and that of an oxide of Al and Ti 1.5 eV too high. So a change in the barrier for electrons between insulators was no better than predicting none.", "caveats": ["By our own rule, a cell is partly crystallised if its cations' strongest Bragg peak is over half a perfect crystal's. Glassy ones have 0.15 to 0.4 of it, and some lie between.", "The hybrid's gaps of these glasses can miss those of real films by about 2 eV either way. Silica's is 9.9 eV against a measured 8.9 (Afanas'ev and Stesmans, 2000), and MgO's barriers on GaN are 2.3 eV for holes and 0.1 for electrons, against a measured 1.2 and 2.8 (Supardan and colleagues, 2019)."], "quench_ps": 15.3, "partly_crystallised": false, "density_g_cm3": 4.671, "optical_permittivity_zz": 4.8, "gap_ev": {"r2scan": 1.641, "hse06": 2.558, "dielectric_dependent_pbe0": 2.954, "dielectric_dependent_pbe0_with_vibrations": 2.706}, "cations": {"Sc": {"anions_around": 5.4, "median_bond_angstrom": 2.114}, "Zn": {"anions_around": 3.447, "median_bond_angstrom": 1.969}}, "largest_force_left_ev_angstrom": 0.049, "structure_from_learned_potential": {"lattice_angstrom": [[12.11, 0.0, 0.0], [0.0, 12.11, 0.0], [0.0, 0.0, 12.11]], "sites_fractional": [["Sc", 0.4426, 0.1939, 0.5945], ["O", 0.3127, 0.3837, 0.0305], ["O", 0.8291, 0.2463, 0.4045], ["Sc", 0.1389, 0.2754, 0.6802], ["N", 0.2352, 0.9055, 0.1135], ["O", 0.9908, 0.7263, 0.5235], ["O", 0.5021, 0.5331, 0.4069], ["O", 0.263, 0.1651, 0.1941], ["Zn", 0.3916, 0.9962, 0.36], ["Zn", 0.1075, 0.0995, 0.9313], ["N", 0.8229, 0.1197, 0.6661], ["Zn", 0.1609, 0.5899, 0.324], ["Sc", 0.6657, 0.1963, 0.408], ["Zn", 0.3774, 0.6001, 0.4407], ["O", 0.646, 0.5409, 0.9207], ["N", 0.8739, 0.4103, 0.9674], ["Zn", 0.9034, 0.156, 0.5157], ["Sc", 0.6947, 0.3926, 0.892], ["N", 0.9055, 0.8934, 0.0229], ["Zn", 0.6872, 0.6768, 0.8539], ["Zn", 0.1231, 0.6969, 0.8618], ["O", 0.2308, 0.0178, 0.3805], ["O", 0.1425, 0.6646, 0.707], ["Sc", 0.144, 0.283, 0.2219], ["Zn", 0.9475, 0.1522, 0.7661], ["O", 0.2626, 0.2824, 0.8049], ["Zn", 0.2251, 0.5179, 0.7387], ["Zn", 0.9885, 0.511, 0.9403], ["Zn", 0.3913, 0.3765, 0.8114], ["Zn", 0.2432, 0.7508, 0.597], ["N", 0.1601, 0.4349, 0.614], ["O", 0.5453, 0.7295, 0.7843], ["O", 0.5943, 0.7781, 0.4659], ["O", 0.9961, 0.6686, 0.9662], ["Zn", 0.7359, 0.2557, 0.6612], ["Zn", 0.8759, 0.9729, 0.6006], ["Sc", 0.1429, 0.1453, 0.4513], ["O", 0.5358, 0.3393, 0.8662], ["Zn", 0.7357, 0.8684, 0.4191], ["O", 0.7685, 0.3992, 0.2296], ["Zn", 0.7536, 0.5308, 0.6319], ["O", 0.1426, 0.5033, 0.9019], ["O", 0.6273, 0.3638, 0.3889], ["Sc", 0.6397, 0.7639, 0.6343], ["Sc", 0.7744, 0.0752, 0.0026], ["O", 0.5989, 0.9242, 0.6754], ["Zn", 0.271, 0.3802, 0.5103], ["Zn", 0.6202, 0.8924, 0.001], ["Zn", 0.4704, 0.3641, 0.0278], ["O", 0.1952, 0.3115, 0.3864], ["O", 0.2574, 0.1706, 0.5968], ["O", 0.6989, 0.7367, 0.0095], ["Zn", 0.8952, 0.3839, 0.791], ["Zn", 0.065, 0.8968, 0.0651], ["Zn", 0.4358, 0.723, 0.9157], ["O", 0.4392, 0.6155, 0.0388], ["Sc", 0.285, 0.9038, 0.931], ["Zn", 0.1166, 0.9412, 0.7327], ["Sc", 0.3007, 0.2042, 0.0435], ["O", 0.3398, 0.9476, 0.7728], ["Sc", 0.1044, 0.5885, 0.5535], ["N", 0.4803, 0.9175, 0.2577], ["O", 0.9204, 0.1138, 0.9221], ["Zn", 0.9466, 0.9353, 0.3492], ["O", 0.1107, 0.9246, 0.8983], ["Sc", 0.5575, 0.4215, 0.5273], ["N", 0.3614, 0.5338, 0.8202], ["O", 0.5843, 0.566, 0.6203], ["Zn", 0.8431, 0.9054, 0.169], ["O", 0.5845, 0.4243, 0.1162], ["N", 0.9846, 0.0128, 0.4799], ["Sc", 0.5936, 0.5945, 0.0697], ["Sc", 0.1711, 0.0272, 0.2297], ["O", 0.9933, 0.3463, 0.1811], ["Zn", 0.6455, 0.6291, 0.4186], ["Sc", 0.2947, 0.1089, 0.7765], ["O", 0.7802, 0.8469, 0.5738], ["N", 0.1901, 0.6098, 0.1683], ["O", 0.0213, 0.302, 0.7967], ["Zn", 0.5434, 0.7784, 0.2865], ["O", 0.9528, 0.8916, 0.7265], ["N", 0.6211, 0.645, 0.2423], ["O", 0.6059, 0.2425, 0.5654], ["O", 0.8984, 0.613, 0.1911], ["Zn", 0.2304, 0.7544, 0.1382], ["Zn", 0.5006, 0.9318, 0.8102], ["N", 0.8395, 0.8161, 0.3092], ["O", 0.8367, 0.1831, 0.1314], ["N", 0.6498, 0.0207, 0.8894], ["O", 0.0349, 0.246, 0.5425], ["O", 0.4669, 0.1979, 0.0356], ["Zn", 0.6072, 0.0181, 0.2475], ["Zn", 0.4868, 0.5774, 0.7414], ["O", 0.2596, 0.7257, 0.9394], ["N", 0.0317, 0.528, 0.4044], ["Zn", 0.0649, 0.878, 0.5174], ["Zn", 0.9143, 0.2236, 0.2673], ["Zn", 0.7915, 0.4151, 0.3899], ["Zn", 0.0559, 0.3835, 0.4617], ["O", 0.414, 0.3585, 0.5633], ["O", 0.6948, 0.2343, 0.9768], ["Zn", 0.8797, 0.4595, 0.1362], ["Zn", 0.711, 0.0287, 0.7445], ["Zn", 0.8583, 0.7442, 0.9988], ["Zn", 0.5703, 0.9772, 0.5282], ["O", 0.111, 0.1052, 0.7614], ["O", 0.021, 0.9558, 0.212], ["Zn", 0.5981, 0.4746, 0.2723], ["O", 0.7731, 0.6748, 0.7187], ["Zn", 0.7654, 0.7037, 0.218], ["N", 0.4368, 0.0518, 0.5017], ["Zn", 0.9364, 0.9282, 0.876], ["Zn", 0.3107, 0.9856, 0.565], ["O", 0.0644, 0.1607, 0.2981], ["Sc", 0.6874, 0.2786, 0.1456], ["Sc", 0.9508, 0.26, 0.028], ["Zn", 0.1566, 0.3424, 0.9171], ["N", 0.1183, 0.2318, 0.0279], ["Zn", 0.0408, 0.6321, 0.1284], ["O", 0.6773, 0.0222, 0.4145], ["N", 0.1937, 0.8949, 0.6039], ["Sc", 0.55, 0.1702, 0.9009], ["O", 0.4562, 0.1512, 0.7536], ["Sc", 0.9105, 0.6435, 0.3943], ["N", 0.7562, 0.3982, 0.7261], ["Sc", 0.2912, 0.5503, 0.991], ["Zn", 0.8952, 0.7547, 0.6522], ["N", 0.7828, 0.5562, 0.47], ["N", 0.4596, 0.8756, 0.9707], ["N", 0.2424, 0.6492, 0.4694], ["O", 0.6195, 0.1778, 0.2519], ["O", 0.7017, 0.9754, 0.1227], ["O", 0.2812, 0.0773, 0.9388], ["Zn", 0.4086, 0.907, 0.1197]]}, "structure_after_r2scan": {"lattice_angstrom": [[12.507, 0.059, -0.018], [0.059, 11.845, -0.065], [-0.018, -0.065, 12.009]], "sites_fractional": [["Sc", 0.4445, 0.1898, 0.5909], ["O", 0.316, 0.3862, 0.0405], ["O", 0.83, 0.2442, 0.4011], ["Sc", 0.1378, 0.2792, 0.6821], ["N", 0.2719, 0.9126, 0.1133], ["O", 0.9944, 0.7252, 0.5261], ["O", 0.5042, 0.5451, 0.4065], ["O", 0.2592, 0.1628, 0.1905], ["Zn", 0.386, 0.9836, 0.364], ["Zn", 0.1136, 0.1003, 0.9339], ["N", 0.8272, 0.1215, 0.6627], ["Zn", 0.1659, 0.5955, 0.3335], ["Sc", 0.67, 0.1988, 0.4071], ["Zn", 0.3783, 0.605, 0.4431], ["O", 0.6204, 0.5522, 0.9068], ["N", 0.8735, 0.4175, 0.9786], ["Zn", 0.9062, 0.1588, 0.5149], ["Sc", 0.6782, 0.3982, 0.8946], ["N", 0.8807, 0.9154, 0.0198], ["Zn", 0.6873, 0.6844, 0.8483], ["Zn", 0.1259, 0.6806, 0.869], ["O", 0.232, 0.0089, 0.3768], ["O", 0.1426, 0.6632, 0.7115], ["Sc", 0.1348, 0.2691, 0.2193], ["Zn", 0.9493, 0.1628, 0.7615], ["O", 0.2593, 0.2911, 0.8147], ["Zn", 0.2517, 0.5282, 0.72], ["Zn", 0.9874, 0.5191, 0.9586], ["Zn", 0.383, 0.3901, 0.8307], ["Zn", 0.2379, 0.7546, 0.6001], ["N", 0.1737, 0.4343, 0.6133], ["O", 0.5601, 0.7396, 0.7628], ["O", 0.6059, 0.7821, 0.4606], ["O", 0.9933, 0.6847, 0.9806], ["Zn", 0.7331, 0.2555, 0.6605], ["Zn", 0.8828, 0.974, 0.5962], ["Sc", 0.1373, 0.1262, 0.4511], ["O", 0.5266, 0.3441, 0.8712], ["Zn", 0.7448, 0.8772, 0.4155], ["O", 0.7678, 0.4051, 0.2294], ["Zn", 0.7564, 0.5235, 0.6326], ["O", 0.1388, 0.512, 0.9299], ["O", 0.6328, 0.3706, 0.3876], ["Sc", 0.6551, 0.768, 0.6263], ["Sc", 0.767, 0.0758, 0.9957], ["O", 0.6081, 0.9302, 0.6653], ["Zn", 0.2679, 0.3524, 0.5081], ["Zn", 0.6129, 0.8921, 0.9846], ["Zn", 0.4692, 0.3616, 0.0399], ["O", 0.1839, 0.2926, 0.3836], ["O", 0.257, 0.177, 0.5995], ["O", 0.701, 0.7377, 0.0055], ["Zn", 0.8857, 0.3901, 0.8112], ["Zn", 0.033, 0.8947, 0.0557], ["Zn", 0.4099, 0.6955, 0.9108], ["O", 0.4265, 0.6092, 0.0567], ["Sc", 0.2887, 0.9007, 0.9388], ["Zn", 0.1114, 0.9391, 0.7425], ["Sc", 0.2995, 0.2057, 0.0417], ["O", 0.3475, 0.9481, 0.7642], ["Sc", 0.1082, 0.5851, 0.5561], ["N", 0.4836, 0.9151, 0.2605], ["O", 0.9103, 0.1238, 0.9149], ["Zn", 0.9616, 0.927, 0.3291], ["O", 0.1062, 0.9292, 0.9139], ["Sc", 0.5512, 0.4217, 0.5207], ["N", 0.372, 0.5547, 0.8132], ["O", 0.5961, 0.5561, 0.6174], ["Zn", 0.8079, 0.9077, 0.1646], ["O", 0.5913, 0.4284, 0.106], ["N", 0.9868, 0.0098, 0.4681], ["Sc", 0.5819, 0.6039, 0.0655], ["Sc", 0.1844, 0.013, 0.2218], ["O", 0.9873, 0.3382, 0.1885], ["Zn", 0.6515, 0.6254, 0.4203], ["Sc", 0.2953, 0.1144, 0.7731], ["O", 0.7916, 0.8467, 0.5684], ["N", 0.1865, 0.6202, 0.1772], ["O", 0.0179, 0.3172, 0.7942], ["Zn", 0.5535, 0.7783, 0.29], ["O", 0.955, 0.8944, 0.7288], ["N", 0.6297, 0.645, 0.2376], ["O", 0.6049, 0.2421, 0.5642], ["O", 0.9072, 0.6125, 0.2091], ["Zn", 0.2318, 0.7682, 0.1477], ["Zn", 0.5008, 0.9039, 0.7945], ["N", 0.8387, 0.8252, 0.2989], ["O", 0.8334, 0.1801, 0.1295], ["N", 0.6483, 0.0227, 0.8812], ["O", 0.0363, 0.2431, 0.5443], ["O", 0.4604, 0.1932, 0.033], ["Zn", 0.5932, 0.027, 0.2427], ["Zn", 0.5061, 0.58, 0.7427], ["O", 0.2496, 0.7246, 0.9534], ["N", 0.0387, 0.526, 0.4065], ["Zn", 0.0657, 0.8775, 0.5187], ["Zn", 0.9148, 0.2087, 0.2671], ["Zn", 0.7929, 0.4139, 0.3916], ["Zn", 0.0587, 0.377, 0.4557], ["O", 0.4132, 0.3503, 0.539], ["O", 0.6871, 0.238, 0.9753], ["Zn", 0.8848, 0.4604, 0.1463], ["Zn", 0.7114, 0.0317, 0.7368], ["Zn", 0.8526, 0.7564, 0.992], ["Zn", 0.568, 0.9707, 0.5158], ["O", 0.1087, 0.1098, 0.765], ["O", 0.0628, 0.892, 0.2098], ["Zn", 0.611, 0.4786, 0.2663], ["O", 0.7813, 0.6744, 0.7199], ["Zn", 0.7712, 0.6969, 0.2181], ["N", 0.4314, 0.0382, 0.5077], ["Zn", 0.9277, 0.9512, 0.8729], ["Zn", 0.323, 0.9669, 0.5893], ["O", 0.0597, 0.1355, 0.2841], ["Sc", 0.6927, 0.2811, 0.1435], ["Sc", 0.9491, 0.2589, 0.0295], ["Zn", 0.1446, 0.3475, 0.9161], ["N", 0.1145, 0.2344, 0.0292], ["Zn", 0.0399, 0.6528, 0.1425], ["O", 0.6751, 0.0262, 0.412], ["N", 0.1877, 0.9027, 0.6094], ["Sc", 0.5447, 0.1697, 0.8974], ["O", 0.4486, 0.1615, 0.7537], ["Sc", 0.9161, 0.6393, 0.3968], ["N", 0.7531, 0.3956, 0.7368], ["Sc", 0.2741, 0.5536, 0.0327], ["Zn", 0.8993, 0.7534, 0.654], ["N", 0.79, 0.558, 0.4716], ["N", 0.4603, 0.8507, 0.9575], ["N", 0.2439, 0.65, 0.474], ["O", 0.619, 0.186, 0.2502], ["O", 0.6805, 0.9822, 0.1131], ["O", 0.2787, 0.0768, 0.934], ["Zn", 0.4279, 0.8917, 0.1144]]}, "run_times": ["r²SCAN and HSE06 on the channel's crystal in our DFT code (8 atoms): 8 s on 16 vCPUs (Intel Xeon).", "melt, quench and vibrations of the glass with PET-MAD, 6 runs (134 atoms): 1,525 to 3,620 s each on 4 vCPUs (AMD EPYC, Intel Xeon).", "r²SCAN relaxation of the glass in our DFT code, 6 runs (134 atoms): 184 to 1,358 s each on 16 vCPUs (Intel Xeon).", "levels of the glass in our DFT code, once with HSE06 and twice with dielectric-dependent PBE0, 6 runs (134 atoms): 688 to 2,129 s each on 16 vCPUs (Intel Xeon).", "melt and quench of the insulator on the channel with PET-MAD, 10 runs (304 atoms): 713 to 1,803 s each on 16 vCPUs (AMD EPYC, Intel Xeon).", "r²SCAN relaxation of the stack in our DFT code, 10 runs (400 atoms): 413 to 1,052 s each on 16 vCPUs (AMD EPYC, Intel Xeon)."]}